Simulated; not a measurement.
{"material": "amorphous Y₀.₆Al₀.₄O₁.₅ on GaN", "family": "amorphous insulators on GaN and silicon carbide", "design": {"channel": "GaN", "host": "Y", "guest": "Al", "share": 0.4, "nitrogen": 0}, "what": "one periodic stack of amorphous Y₀.₆Al₀.₄O₁.₅ and GaN(0001), with two interfaces", "formula": "Al18Ga120Y26H18N120O75", "method": "Quenched from the melt with the learned potential PET-MAD, and partly relaxed in r²SCAN with the channel's inner planes held. The barriers use this stack's line-up, HSE06 edges for the channel, and dielectric-dependent PBE0 edges for the vibrating glass. The channel is two mirrored halves, whose backs are capped with hydrogen and face each other across a gap.", "check_against_measurements": {"summary": "Barriers for holes were compared with 18 photoemission values from three groups, mostly of simple oxides on GaN. A change of insulator within one group's values was 0.63 eV off, against 1.03 eV for predicting no change, but among the metal oxides alone it was hardly better than predicting no change. Barriers for electrons failed the same check (1.6 eV off, no better than no change), and oxynitrides, the interface's own dipole and the other properties are unchecked.", "properties": {"barrier for holes": {"bar": "missed, with an error in a change of 0.63 eV, where 0.5 was allowed and predicting no change gives 1.03", "least_change_taken_as_resolved": "0.65 eV"}}, "failed": {"barrier for electrons": "an error in a change of 1.63 eV, against a bar of 0.50 and 1.60 for predicting no change"}}, "known_limit": "Against 12 measured cases on GaN and SiC, ten of this method's conduction edges were within about 0.8 eV, as often high as low. MgO's was about 3 eV too low, and that of an oxide of Al and Ti 1.5 eV too high. So a change in the barrier for electrons between insulators was no better than predicting none.", "caveats": ["By our own rule, a cell is partly crystallised if its cations' strongest Bragg peak is over half a perfect crystal's. Glassy ones have 0.15 to 0.4 of it, and some lie between.", "The hybrid's gaps of these glasses can miss those of real films by about 2 eV either way. Silica's is 9.9 eV against a measured 8.9 (Afanas'ev and Stesmans, 2000), and MgO's barriers on GaN are 2.3 eV for holes and 0.1 for electrons, against a measured 1.2 and 2.8 (Supardan and colleagues, 2019)."], "quench_ps": 13.8, "partly_crystallised": false, "strongest_bragg_peak_of_the_cations": 0.313, "barriers_ev": {"electrons": 1.564, "holes": 1.486}, "r2scan_gap_at_one_k_point_ev": 2.36, "largest_force_left_ev_angstrom": 0.04, "structure_from_learned_potential": {"lattice_angstrom": [[9.567, 5.524, 0.0], [-9.567, 5.524, 0.0], [0.0, 0.0, 46.116]], "sites_fractional": [["Ga", 0.9969, 0.4964, 0.6078], ["Ga", 0.1704, 0.8367, 0.6085], ["Ga", 0.9953, 0.9965, 0.6113], ["Ga", 0.1643, 0.3286, 0.6089], ["Ga", 0.3314, 0.6618, 0.6085], ["Ga", 0.3307, 0.1628, 0.6083], ["Ga", 0.4926, 0.4961, 0.6053], ["Ga", 0.6612, 0.8257, 0.6104], ["Ga", 0.4971, 0.9953, 0.6076], ["Ga", 0.6649, 0.3309, 0.6102], ["Ga", 0.8336, 0.6659, 0.6069], ["Ga", 0.8299, 0.1629, 0.607], ["N", 0.1641, 0.664, 0.5951], ["N", 0.3343, 0.9998, 0.5934], ["N", 0.1616, 0.1618, 0.5952], ["N", 0.3259, 0.494, 0.5936], ["N", 0.4977, 0.8277, 0.5946], ["N", 0.499, 0.3299, 0.5947], ["N", 0.6644, 0.6642, 0.5939], ["N", 0.8284, 0.9939, 0.5956], ["N", 0.6647, 0.1667, 0.5948], ["N", 0.8313, 0.4964, 0.5947], ["N", 0.0007, 0.8338, 0.5954], ["N", 0.9986, 0.3304, 0.5944], ["Ga", 0.1665, 0.6666, 0.5525], ["Ga", 0.3335, 0.0001, 0.5518], ["Ga", 0.1657, 0.1657, 0.5527], ["Ga", 0.3317, 0.4991, 0.5516], ["Ga", 0.5002, 0.8325, 0.5523], ["Ga", 0.5002, 0.3322, 0.5522], ["Ga", 0.6666, 0.6673, 0.5519], ["Ga", 0.8329, 0.9985, 0.5528], ["Ga", 0.6663, 0.1672, 0.5523], ["Ga", 0.8327, 0.499, 0.5522], ["Ga", 0.0007, 0.8343, 0.5526], ["Ga", 0.0003, 0.3332, 0.5521], ["N", 0.0, 0.5, 0.5382], ["N", 0.1667, 0.8333, 0.5382], ["N", 0.0, 0.0, 0.5382], ["N", 0.1667, 0.3333, 0.5382], ["N", 0.3333, 0.6667, 0.5382], ["N", 0.3333, 0.1667, 0.5382], ["N", 0.5, 0.5, 0.5382], ["N", 0.6667, 0.8333, 0.5382], ["N", 0.5, 0.0, 0.5382], ["N", 0.6667, 0.3333, 0.5382], ["N", 0.8333, 0.6667, 0.5382], ["N", 0.8333, 0.1667, 0.5382], ["Ga", 0.0, 0.5, 0.4958], ["Ga", 0.1667, 0.8333, 0.4958], ["Ga", 0.0, 0.0, 0.4958], ["Ga", 0.1667, 0.3333, 0.4958], ["Ga", 0.3333, 0.6667, 0.4958], ["Ga", 0.3333, 0.1667, 0.4958], ["Ga", 0.5, 0.5, 0.4958], ["Ga", 0.6667, 0.8333, 0.4958], ["Ga", 0.5, 0.0, 0.4958], ["Ga", 0.6667, 0.3333, 0.4958], ["Ga", 0.8333, 0.6667, 0.4958], ["Ga", 0.8333, 0.1667, 0.4958], ["N", 0.1667, 0.6667, 0.4819], ["N", 0.3333, 1.0, 0.4819], ["N", 0.1667, 0.1667, 0.4819], ["N", 0.3333, 0.5, 0.4819], ["N", 0.5, 0.8333, 0.4819], ["N", 0.5, 0.3333, 0.4819], ["N", 0.6667, 0.6667, 0.4819], ["N", 0.8333, 1.0, 0.4819], ["N", 0.6667, 0.1667, 0.4819], ["N", 0.8333, 0.5, 0.4819], ["N", 0.0, 0.8333, 0.4819], ["N", 1.0, 0.3333, 0.4819], ["Ga", 0.1667, 0.6667, 0.4395], ["Ga", 0.3333, 1.0, 0.4395], ["Ga", 0.1667, 0.1667, 0.4395], ["Ga", 0.3333, 0.5, 0.4395], ["Ga", 0.5, 0.8333, 0.4395], ["Ga", 0.5, 0.3333, 0.4395], ["Ga", 0.6667, 0.6667, 0.4395], ["Ga", 0.8333, 1.0, 0.4395], ["Ga", 0.6667, 0.1667, 0.4395], ["Ga", 0.8333, 0.5, 0.4395], ["Ga", 0.0, 0.8333, 0.4395], ["Ga", 1.0, 0.3333, 0.4395], ["N", 0.0, 0.5, 0.4256], ["N", 0.1667, 0.8333, 0.4256], ["N", 0.0, 0.0, 0.4256], ["N", 0.1667, 0.3333, 0.4256], ["N", 0.3333, 0.6667, 0.4256], ["N", 0.3333, 0.1667, 0.4256], ["N", 0.5, 0.5, 0.4256], ["N", 0.6667, 0.8333, 0.4256], ["N", 0.5, 0.0, 0.4256], ["N", 0.6667, 0.3333, 0.4256], ["N", 0.8333, 0.6667, 0.4256], ["N", 0.8333, 0.1667, 0.4256], ["Ga", 0.0, 0.5, 0.3831], ["Ga", 0.1667, 0.8333, 0.3831], ["Ga", 0.0, 0.0, 0.3831], ["Ga", 0.1667, 0.3333, 0.3831], ["Ga", 0.3333, 0.6667, 0.3831], ["Ga", 0.3333, 0.1667, 0.3831], ["Ga", 0.5, 0.5, 0.3831], ["Ga", 0.6667, 0.8333, 0.3831], ["Ga", 0.5, 0.0, 0.3831], ["Ga", 0.6667, 0.3333, 0.3831], ["Ga", 0.8333, 0.6667, 0.3831], ["Ga", 0.8333, 0.1667, 0.3831], ["N", 0.1667, 0.6667, 0.3693], ["N", 0.3333, 1.0, 0.3693], ["N", 0.1667, 0.1667, 0.3693], ["N", 0.3333, 0.5, 0.3693], ["N", 0.5, 0.8333, 0.3693], ["N", 0.5, 0.3333, 0.3693], ["N", 0.6667, 0.6667, 0.3693], ["N", 0.8333, 1.0, 0.3693], ["N", 0.6667, 0.1667, 0.3693], ["N", 0.8333, 0.5, 0.3693], ["N", 0.0, 0.8333, 0.3693], ["N", 1.0, 0.3333, 0.3693], ["H", 0.3333, 1.0, 0.3471], ["H", 0.1667, 0.1667, 0.3471], ["H", 0.3333, 0.5, 0.3471], ["H", 0.5, 0.8333, 0.3471], ["H", 0.6667, 0.6667, 0.3471], ["H", 0.6667, 0.1667, 0.3471], ["H", 0.8333, 0.5, 0.3471], ["H", 0.0, 0.8333, 0.3471], ["H", 1.0, 0.3333, 0.3471], ["Ga", 0.0069, 0.5046, 0.9995], ["Ga", 0.1674, 0.834, 0.9993], ["Ga", 0.0057, 0.0014, 0.9989], ["Ga", 0.1741, 0.3358, 0.9997], ["Ga", 0.3377, 0.6712, 0.0027], ["Ga", 0.3408, 0.1695, 0.9997], ["Ga", 0.5077, 0.5072, 0.9961], ["Ga", 0.6705, 0.833, 0.0031], ["Ga", 0.5053, 0.0021, 0.002], ["Ga", 0.6734, 0.3401, 0.9985], ["Ga", 0.8433, 0.6725, 0.9998], ["Ga", 0.8373, 0.168, 0.0012], ["N", 0.169, 0.6695, 0.0148], ["N", 0.336, 0.9999, 0.0134], ["N", 0.1729, 0.1679, 0.0135], ["N", 0.341, 0.5034, 0.0131], ["N", 0.5043, 0.837, 0.0159], ["N", 0.5059, 0.3402, 0.0125], ["N", 0.6726, 0.6665, 0.0137], ["N", 0.8399, 0.0026, 0.0141], ["N", 0.6722, 0.1731, 0.0142], ["N", 0.8391, 0.5022, 0.0131], ["N", 0.0056, 0.8376, 0.0146], ["N", 0.0047, 0.3358, 0.0132], ["Ga", 0.1664, 0.6672, 0.0566], ["Ga", 0.3329, 0.9997, 0.0561], ["Ga", 0.1673, 0.1664, 0.0558], ["Ga", 0.3351, 0.4999, 0.0558], ["Ga", 0.5004, 0.834, 0.0574], ["Ga", 0.5011, 0.335, 0.0553], ["Ga", 0.6669, 0.6653, 0.056], ["Ga", 0.8351, 0.0006, 0.0565], ["Ga", 0.6677, 0.1683, 0.0564], ["Ga", 0.834, 0.5, 0.0558], ["Ga", 0.0007, 0.834, 0.0563], ["Ga", 0.001, 0.3341, 0.056], ["N", 0.0, 0.5, 0.0702], ["N", 0.1667, 0.8333, 0.0702], ["N", 0.0, 0.0, 0.0702], ["N", 0.1667, 0.3333, 0.0702], ["N", 0.3333, 0.6667, 0.0702], ["N", 0.3333, 0.1667, 0.0702], ["N", 0.5, 0.5, 0.0702], ["N", 0.6667, 0.8333, 0.0702], ["N", 0.5, 0.0, 0.0702], ["N", 0.6667, 0.3333, 0.0702], ["N", 0.8333, 0.6667, 0.0702], ["N", 0.8333, 0.1667, 0.0702], ["Ga", 0.0, 0.5, 0.1126], ["Ga", 0.1667, 0.8333, 0.1126], ["Ga", 0.0, 0.0, 0.1126], ["Ga", 0.1667, 0.3333, 0.1126], ["Ga", 0.3333, 0.6667, 0.1126], ["Ga", 0.3333, 0.1667, 0.1126], ["Ga", 0.5, 0.5, 0.1126], ["Ga", 0.6667, 0.8333, 0.1126], ["Ga", 0.5, 0.0, 0.1126], ["Ga", 0.6667, 0.3333, 0.1126], ["Ga", 0.8333, 0.6667, 0.1126], ["Ga", 0.8333, 0.1667, 0.1126], ["N", 0.1667, 0.6667, 0.1265], ["N", 0.3333, 1.0, 0.1265], ["N", 0.1667, 0.1667, 0.1265], ["N", 0.3333, 0.5, 0.1265], ["N", 0.5, 0.8333, 0.1265], ["N", 0.5, 0.3333, 0.1265], ["N", 0.6667, 0.6667, 0.1265], ["N", 0.8333, 1.0, 0.1265], ["N", 0.6667, 0.1667, 0.1265], ["N", 0.8333, 0.5, 0.1265], ["N", 0.0, 0.8333, 0.1265], ["N", 1.0, 0.3333, 0.1265], ["Ga", 0.1667, 0.6667, 0.169], ["Ga", 0.3333, 1.0, 0.169], ["Ga", 0.1667, 0.1667, 0.169], ["Ga", 0.3333, 0.5, 0.169], ["Ga", 0.5, 0.8333, 0.169], ["Ga", 0.5, 0.3333, 0.169], ["Ga", 0.6667, 0.6667, 0.169], ["Ga", 0.8333, 1.0, 0.169], ["Ga", 0.6667, 0.1667, 0.169], ["Ga", 0.8333, 0.5, 0.169], ["Ga", 0.0, 0.8333, 0.169], ["Ga", 1.0, 0.3333, 0.169], ["N", 0.0, 0.5, 0.1828], ["N", 0.1667, 0.8333, 0.1828], ["N", 0.0, 0.0, 0.1828], ["N", 0.1667, 0.3333, 0.1828], ["N", 0.3333, 0.6667, 0.1828], ["N", 0.3333, 0.1667, 0.1828], ["N", 0.5, 0.5, 0.1828], ["N", 0.6667, 0.8333, 0.1828], ["N", 0.5, 0.0, 0.1828], ["N", 0.6667, 0.3333, 0.1828], ["N", 0.8333, 0.6667, 0.1828], ["N", 0.8333, 0.1667, 0.1828], ["Ga", 0.0, 0.5, 0.2253], ["Ga", 0.1667, 0.8333, 0.2253], ["Ga", 0.0, 0.0, 0.2253], ["Ga", 0.1667, 0.3333, 0.2253], ["Ga", 0.3333, 0.6667, 0.2253], ["Ga", 0.3333, 0.1667, 0.2253], ["Ga", 0.5, 0.5, 0.2253], ["Ga", 0.6667, 0.8333, 0.2253], ["Ga", 0.5, 0.0, 0.2253], ["Ga", 0.6667, 0.3333, 0.2253], ["Ga", 0.8333, 0.6667, 0.2253], ["Ga", 0.8333, 0.1667, 0.2253], ["N", 0.1667, 0.6667, 0.2392], ["N", 0.3333, 1.0, 0.2392], ["N", 0.1667, 0.1667, 0.2392], ["N", 0.3333, 0.5, 0.2392], ["N", 0.5, 0.8333, 0.2392], ["N", 0.5, 0.3333, 0.2392], ["N", 0.6667, 0.6667, 0.2392], ["N", 0.8333, 1.0, 0.2392], ["N", 0.6667, 0.1667, 0.2392], ["N", 0.8333, 0.5, 0.2392], ["N", 0.0, 0.8333, 0.2392], ["N", 1.0, 0.3333, 0.2392], ["H", 0.3333, 1.0, 0.2613], ["H", 0.1667, 0.1667, 0.2613], ["H", 0.3333, 0.5, 0.2613], ["H", 0.5, 0.8333, 0.2613], ["H", 0.6667, 0.6667, 0.2613], ["H", 0.6667, 0.1667, 0.2613], ["H", 0.8333, 0.5, 0.2613], ["H", 0.0, 0.8333, 0.2613], ["H", 1.0, 0.3333, 0.2613], ["O", 0.8567, 0.7766, 0.9116], ["Y", 0.2292, 0.0799, 0.7421], ["Y", 0.8235, 0.4957, 0.776], ["Y", 0.8476, 0.9457, 0.7467], ["Y", 0.3762, 0.0304, 0.6769], ["O", 0.5086, 0.9956, 0.6469], ["O", 0.6975, 0.4663, 0.8851], ["O", 0.2347, 0.6677, 0.9108], ["Y", 0.8706, 0.4525, 0.8629], ["O", 0.8961, 0.8132, 0.8403], ["O", 0.1384, 0.3106, 0.65], ["Al", 0.0581, 0.7951, 0.7196], ["O", 0.3281, 0.9186, 0.875], ["O", 0.955, 0.3265, 0.6982], ["Y", 0.9982, 0.3237, 0.9359], ["Al", 0.6448, 0.5069, 0.6569], ["Al", 0.1079, 0.0167, 0.8091], ["O", 0.7268, 0.8971, 0.7058], ["O", 0.5662, 0.9551, 0.8161], ["Y", 0.0343, 0.2362, 0.8612], ["O", 0.6784, 0.2423, 0.8517], ["O", 0.5319, 0.5423, 0.9555], ["O", 0.0375, 0.6832, 0.871], ["O", 0.6316, 0.6969, 0.8316], ["O", 0.957, 0.9283, 0.788], ["Al", 0.2115, 0.7349, 0.8785], ["O", 0.9965, 0.4767, 0.6492], ["O", 0.6486, 0.8409, 0.9641], ["O", 0.9059, 0.8006, 0.7263], ["O", 0.9575, 0.3449, 0.8323], ["O", 0.9769, 0.4324, 0.7715], ["Y", 0.6199, 0.1491, 0.7463], ["O", 0.3252, 0.6362, 0.6482], ["Al", 0.5579, 0.5787, 0.7969], ["O", 0.3346, 0.2022, 0.8896], ["O", 0.6443, 0.5638, 0.6924], ["O", 0.8097, 0.6491, 0.6468], ["O", 0.2584, 0.6256, 0.7542], ["Y", 0.6901, 0.1171, 0.8866], ["O", 0.4938, 0.5151, 0.7616], ["Al", 0.0039, 0.842, 0.9388], ["O", 0.4279, 0.6516, 0.7981], ["Y", 0.676, 0.0149, 0.6742], ["Al", 0.1824, 0.6757, 0.9468], ["Al", 0.5232, 0.1746, 0.9467], ["O", 0.2521, 0.1553, 0.7884], ["O", 0.6608, 0.2867, 0.7918], ["O", 0.5061, 0.1281, 0.9098], ["O", 0.005, 0.6336, 0.7028], ["Y", 0.1963, 0.1699, 0.9324], ["O", 0.8273, 0.1503, 0.9599], ["O", 0.2717, 0.6967, 0.8452], ["Y", 0.7598, 0.8236, 0.8757], ["Y", 0.3651, 0.9325, 0.8285], ["O", 0.3523, 0.2106, 0.7052], ["O", 0.2022, 0.8455, 0.6474], ["O", 0.693, 0.8337, 0.7816], ["Al", 0.3173, 0.7933, 0.7401], ["O", 0.4915, 0.4981, 0.6454], ["O", 0.6533, 0.8145, 0.6511], ["O", 0.6434, 0.9334, 0.9135], ["O", 0.1181, 0.1528, 0.8301], ["Al", 0.34, 0.5235, 0.7538], ["Y", 0.1758, 0.6758, 0.671], ["Al", 0.3205, 0.0395, 0.8984], ["Y", 0.8275, 0.4305, 0.691], ["O", 0.5413, 0.033, 0.9617], ["O", 0.8703, 0.6843, 0.9605], ["O", 0.8393, 0.1788, 0.6475], ["O", 0.0248, 0.9914, 0.9593], ["O", 0.4555, 0.2055, 0.7567], ["O", 0.5379, 0.6548, 0.8895], ["Y", 0.4198, 0.6184, 0.8487], ["Y", 0.8364, 0.811, 0.6797], ["O", 0.7366, 0.6218, 0.7915], ["O", 0.6644, 0.34, 0.9572], ["O", 0.8114, 0.1376, 0.7618], ["O", 0.1912, 0.8489, 0.7468], ["O", 0.0605, 0.1297, 0.7292], ["Y", 0.0176, 0.3015, 0.7432], ["Y", 0.1644, 0.1519, 0.6767], ["O", 0.9811, 0.9881, 0.6517], ["O", 0.3537, 0.4914, 0.7157], ["O", 0.3704, 0.1694, 0.9597], ["O", 0.0826, 0.2363, 0.9054], ["Al", 0.9928, 0.3209, 0.6609], ["O", 0.3332, 0.6914, 0.9632], ["Y", 0.4692, 0.6342, 0.6787], ["O", 0.1524, 0.9496, 0.6983], ["Al", 0.7985, 0.7925, 0.8069], ["O", 0.207, 0.3798, 0.7771], ["O", 0.1568, 0.9575, 0.9153], ["O", 0.9603, 0.5903, 0.8177], ["Al", 0.2512, 0.3041, 0.8086], ["O", 0.4277, 0.1455, 0.8267], ["Al", 0.467, 0.2434, 0.7946], ["Y", 0.1324, 0.5196, 0.8051], ["O", 0.1525, 0.8906, 0.8206], ["O", 0.1692, 0.3204, 0.9604], ["O", 0.0383, 0.5155, 0.9591], ["Al", 0.6755, 0.9963, 0.9493], ["O", 0.5918, 0.1192, 0.7012], ["O", 0.2401, 0.4204, 0.8359], ["O", 0.812, 0.0511, 0.8586], ["O", 0.6696, 0.3639, 0.6514], ["Al", 0.0099, 0.7456, 0.8374], ["Y", 0.7603, 0.1721, 0.8136], ["Y", 0.5147, 0.4015, 0.7252], ["O", 0.8827, 0.3133, 0.8954], ["Al", 0.5384, 0.8344, 0.788], ["O", 0.1451, 0.8049, 0.959], ["Y", 0.7102, 0.5521, 0.9298], ["Y", 0.5142, 0.305, 0.8619], ["O", 0.7217, 0.3931, 0.7324], ["Y", 0.4877, 0.6969, 0.9327], ["O", 0.3463, 0.804, 0.702], ["O", 0.4557, 0.3924, 0.8131], ["O", 0.4737, 0.9041, 0.7606], ["O", 0.3161, 0.1494, 0.6476]]}, "structure_after_r2scan": {"lattice_angstrom": [[9.567, 5.524, 0.0], [-9.567, 5.524, 0.0], [0.0, 0.0, 46.116]], "sites_fractional": [["Ga", 0.9958, 0.4979, 0.6076], ["Ga", 0.1692, 0.8369, 0.6087], ["Ga", 0.9938, 0.9969, 0.6109], ["Ga", 0.1621, 0.3297, 0.6091], ["Ga", 0.3309, 0.663, 0.6093], ["Ga", 0.3293, 0.1637, 0.6086], ["Ga", 0.4911, 0.4978, 0.6059], ["Ga", 0.6606, 0.8273, 0.6101], ["Ga", 0.4958, 0.9961, 0.6078], ["Ga", 0.6638, 0.3327, 0.6103], ["Ga", 0.8319, 0.6667, 0.6068], ["Ga", 0.8287, 0.1639, 0.607], ["N", 0.1641, 0.665, 0.5952], ["N", 0.333, 0.0007, 0.5936], ["N", 0.1606, 0.1632, 0.5953], ["N", 0.3244, 0.4952, 0.594], ["N", 0.4965, 0.8288, 0.5947], ["N", 0.4976, 0.3314, 0.5949], ["N", 0.663, 0.6651, 0.5938], ["N", 0.8277, 0.9956, 0.5953], ["N", 0.6635, 0.1678, 0.595], ["N", 0.8301, 0.4975, 0.5946], ["N", 0.9997, 0.8343, 0.5953], ["N", 0.9971, 0.3315, 0.5944], ["Ga", 0.1668, 0.6668, 0.5526], ["Ga", 0.3334, 0.0003, 0.5519], ["Ga", 0.1655, 0.166, 0.5528], ["Ga", 0.3315, 0.4994, 0.5519], ["Ga", 0.4999, 0.8325, 0.5525], ["Ga", 0.5, 0.3325, 0.5524], ["Ga", 0.6664, 0.6673, 0.5519], ["Ga", 0.8327, 0.9987, 0.5527], ["Ga", 0.666, 0.1673, 0.5524], ["Ga", 0.8326, 0.4992, 0.5522], ["Ga", 0.0006, 0.8343, 0.5526], ["Ga", 0.0002, 0.3333, 0.5521], ["N", 0.0, 0.5, 0.5382], ["N", 0.1667, 0.8333, 0.5382], ["N", 0.0, 0.0, 0.5382], ["N", 0.1667, 0.3333, 0.5382], ["N", 0.3333, 0.6667, 0.5382], ["N", 0.3333, 0.1667, 0.5382], ["N", 0.5, 0.5, 0.5382], ["N", 0.6667, 0.8333, 0.5382], ["N", 0.5, 0.0, 0.5382], ["N", 0.6667, 0.3333, 0.5382], ["N", 0.8333, 0.6667, 0.5382], ["N", 0.8333, 0.1667, 0.5382], ["Ga", 0.0, 0.5, 0.4958], ["Ga", 0.1667, 0.8333, 0.4958], ["Ga", 0.0, 0.0, 0.4958], ["Ga", 0.1667, 0.3333, 0.4958], ["Ga", 0.3333, 0.6667, 0.4958], ["Ga", 0.3333, 0.1667, 0.4958], ["Ga", 0.5, 0.5, 0.4958], ["Ga", 0.6667, 0.8333, 0.4958], ["Ga", 0.5, 0.0, 0.4958], ["Ga", 0.6667, 0.3333, 0.4958], ["Ga", 0.8333, 0.6667, 0.4958], ["Ga", 0.8333, 0.1667, 0.4958], ["N", 0.1667, 0.6667, 0.4819], ["N", 0.3333, 1.0, 0.4819], ["N", 0.1667, 0.1667, 0.4819], ["N", 0.3333, 0.5, 0.4819], ["N", 0.5, 0.8333, 0.4819], ["N", 0.5, 0.3333, 0.4819], ["N", 0.6667, 0.6667, 0.4819], ["N", 0.8333, 1.0, 0.4819], ["N", 0.6667, 0.1667, 0.4819], ["N", 0.8333, 0.5, 0.4819], ["N", 0.0, 0.8333, 0.4819], ["N", 1.0, 0.3333, 0.4819], ["Ga", 0.1667, 0.6667, 0.4395], ["Ga", 0.3333, 1.0, 0.4395], ["Ga", 0.1667, 0.1667, 0.4395], ["Ga", 0.3333, 0.5, 0.4395], ["Ga", 0.5, 0.8333, 0.4395], ["Ga", 0.5, 0.3333, 0.4395], ["Ga", 0.6667, 0.6667, 0.4395], ["Ga", 0.8333, 1.0, 0.4395], ["Ga", 0.6667, 0.1667, 0.4395], ["Ga", 0.8333, 0.5, 0.4395], ["Ga", 0.0, 0.8333, 0.4395], ["Ga", 1.0, 0.3333, 0.4395], ["N", 0.0, 0.5, 0.4256], ["N", 0.1667, 0.8333, 0.4256], ["N", 0.0, 0.0, 0.4256], ["N", 0.1667, 0.3333, 0.4256], ["N", 0.3333, 0.6667, 0.4256], ["N", 0.3333, 0.1667, 0.4256], ["N", 0.5, 0.5, 0.4256], ["N", 0.6667, 0.8333, 0.4256], ["N", 0.5, 0.0, 0.4256], ["N", 0.6667, 0.3333, 0.4256], ["N", 0.8333, 0.6667, 0.4256], ["N", 0.8333, 0.1667, 0.4256], ["Ga", 0.0, 0.5, 0.3831], ["Ga", 0.1667, 0.8333, 0.3831], ["Ga", 0.0, 0.0, 0.3831], ["Ga", 0.1667, 0.3333, 0.3831], ["Ga", 0.3333, 0.6667, 0.3831], ["Ga", 0.3333, 0.1667, 0.3831], ["Ga", 0.5, 0.5, 0.3831], ["Ga", 0.6667, 0.8333, 0.3831], ["Ga", 0.5, 0.0, 0.3831], ["Ga", 0.6667, 0.3333, 0.3831], ["Ga", 0.8333, 0.6667, 0.3831], ["Ga", 0.8333, 0.1667, 0.3831], ["N", 0.1667, 0.6667, 0.3693], ["N", 0.3333, 1.0, 0.3693], ["N", 0.1667, 0.1667, 0.3693], ["N", 0.3333, 0.5, 0.3693], ["N", 0.5, 0.8333, 0.3693], ["N", 0.5, 0.3333, 0.3693], ["N", 0.6667, 0.6667, 0.3693], ["N", 0.8333, 1.0, 0.3693], ["N", 0.6667, 0.1667, 0.3693], ["N", 0.8333, 0.5, 0.3693], ["N", 0.0, 0.8333, 0.3693], ["N", 1.0, 0.3333, 0.3693], ["H", 0.3333, 1.0, 0.3471], ["H", 0.1667, 0.1667, 0.3471], ["H", 0.3333, 0.5, 0.3471], ["H", 0.5, 0.8333, 0.3471], ["H", 0.6667, 0.6667, 0.3471], ["H", 0.6667, 0.1667, 0.3471], ["H", 0.8333, 0.5, 0.3471], ["H", 0.0, 0.8333, 0.3471], ["H", 1.0, 0.3333, 0.3471], ["Ga", 0.0048, 0.5036, 0.9997], ["Ga", 0.1658, 0.8335, 0.9991], ["Ga", 0.0032, 0.0003, 0.9988], ["Ga", 0.1717, 0.3348, 0.9992], ["Ga", 0.3356, 0.6707, 0.002], ["Ga", 0.3381, 0.1687, 0.9996], ["Ga", 0.5061, 0.5063, 0.9963], ["Ga", 0.6692, 0.8328, 0.0031], ["Ga", 0.5037, 0.0015, 0.0021], ["Ga", 0.6708, 0.3382, 0.9984], ["Ga", 0.8417, 0.6716, 0.9996], ["Ga", 0.8359, 0.1678, 0.001], ["N", 0.1678, 0.6691, 0.0147], ["N", 0.3346, 0.9995, 0.0133], ["N", 0.1708, 0.1672, 0.0133], ["N", 0.3392, 0.503, 0.0128], ["N", 0.5022, 0.8359, 0.0157], ["N", 0.504, 0.3393, 0.0125], ["N", 0.6715, 0.6661, 0.0136], ["N", 0.8385, 0.0025, 0.0141], ["N", 0.6709, 0.1724, 0.0142], ["N", 0.8368, 0.5012, 0.0129], ["N", 0.004, 0.8367, 0.0144], ["N", 0.0032, 0.3352, 0.0133], ["Ga", 0.1664, 0.6673, 0.0565], ["Ga", 0.3326, 0.9995, 0.056], ["Ga", 0.167, 0.1664, 0.0557], ["Ga", 0.3347, 0.4999, 0.0556], ["Ga", 0.4999, 0.8337, 0.0573], ["Ga", 0.5007, 0.3349, 0.0553], ["Ga", 0.6669, 0.6653, 0.056], ["Ga", 0.835, 0.0007, 0.0564], ["Ga", 0.6676, 0.1683, 0.0564], ["Ga", 0.8336, 0.4999, 0.0557], ["Ga", 0.0005, 0.8339, 0.0562], ["Ga", 0.0007, 0.3339, 0.0559], ["N", 0.0, 0.5, 0.0702], ["N", 0.1667, 0.8333, 0.0702], ["N", 0.0, 0.0, 0.0702], ["N", 0.1667, 0.3333, 0.0702], ["N", 0.3333, 0.6667, 0.0702], ["N", 0.3333, 0.1667, 0.0702], ["N", 0.5, 0.5, 0.0702], ["N", 0.6667, 0.8333, 0.0702], ["N", 0.5, 0.0, 0.0702], ["N", 0.6667, 0.3333, 0.0702], ["N", 0.8333, 0.6667, 0.0702], ["N", 0.8333, 0.1667, 0.0702], ["Ga", 0.0, 0.5, 0.1126], ["Ga", 0.1667, 0.8333, 0.1126], ["Ga", 0.0, 0.0, 0.1126], ["Ga", 0.1667, 0.3333, 0.1126], ["Ga", 0.3333, 0.6667, 0.1126], ["Ga", 0.3333, 0.1667, 0.1126], ["Ga", 0.5, 0.5, 0.1126], ["Ga", 0.6667, 0.8333, 0.1126], ["Ga", 0.5, 0.0, 0.1126], ["Ga", 0.6667, 0.3333, 0.1126], ["Ga", 0.8333, 0.6667, 0.1126], ["Ga", 0.8333, 0.1667, 0.1126], ["N", 0.1667, 0.6667, 0.1265], ["N", 0.3333, 1.0, 0.1265], ["N", 0.1667, 0.1667, 0.1265], ["N", 0.3333, 0.5, 0.1265], ["N", 0.5, 0.8333, 0.1265], ["N", 0.5, 0.3333, 0.1265], ["N", 0.6667, 0.6667, 0.1265], ["N", 0.8333, 1.0, 0.1265], ["N", 0.6667, 0.1667, 0.1265], ["N", 0.8333, 0.5, 0.1265], ["N", 0.0, 0.8333, 0.1265], ["N", 1.0, 0.3333, 0.1265], ["Ga", 0.1667, 0.6667, 0.169], ["Ga", 0.3333, 1.0, 0.169], ["Ga", 0.1667, 0.1667, 0.169], ["Ga", 0.3333, 0.5, 0.169], ["Ga", 0.5, 0.8333, 0.169], ["Ga", 0.5, 0.3333, 0.169], ["Ga", 0.6667, 0.6667, 0.169], ["Ga", 0.8333, 1.0, 0.169], ["Ga", 0.6667, 0.1667, 0.169], ["Ga", 0.8333, 0.5, 0.169], ["Ga", 0.0, 0.8333, 0.169], ["Ga", 1.0, 0.3333, 0.169], ["N", 0.0, 0.5, 0.1828], ["N", 0.1667, 0.8333, 0.1828], ["N", 0.0, 0.0, 0.1828], ["N", 0.1667, 0.3333, 0.1828], ["N", 0.3333, 0.6667, 0.1828], ["N", 0.3333, 0.1667, 0.1828], ["N", 0.5, 0.5, 0.1828], ["N", 0.6667, 0.8333, 0.1828], ["N", 0.5, 0.0, 0.1828], ["N", 0.6667, 0.3333, 0.1828], ["N", 0.8333, 0.6667, 0.1828], ["N", 0.8333, 0.1667, 0.1828], ["Ga", 0.0, 0.5, 0.2253], ["Ga", 0.1667, 0.8333, 0.2253], ["Ga", 0.0, 0.0, 0.2253], ["Ga", 0.1667, 0.3333, 0.2253], ["Ga", 0.3333, 0.6667, 0.2253], ["Ga", 0.3333, 0.1667, 0.2253], ["Ga", 0.5, 0.5, 0.2253], ["Ga", 0.6667, 0.8333, 0.2253], ["Ga", 0.5, 0.0, 0.2253], ["Ga", 0.6667, 0.3333, 0.2253], ["Ga", 0.8333, 0.6667, 0.2253], ["Ga", 0.8333, 0.1667, 0.2253], ["N", 0.1667, 0.6667, 0.2392], ["N", 0.3333, 1.0, 0.2392], ["N", 0.1667, 0.1667, 0.2392], ["N", 0.3333, 0.5, 0.2392], ["N", 0.5, 0.8333, 0.2392], ["N", 0.5, 0.3333, 0.2392], ["N", 0.6667, 0.6667, 0.2392], ["N", 0.8333, 1.0, 0.2392], ["N", 0.6667, 0.1667, 0.2392], ["N", 0.8333, 0.5, 0.2392], ["N", 0.0, 0.8333, 0.2392], ["N", 1.0, 0.3333, 0.2392], ["H", 0.3333, 1.0, 0.2613], ["H", 0.1667, 0.1667, 0.2613], ["H", 0.3333, 0.5, 0.2613], ["H", 0.5, 0.8333, 0.2613], ["H", 0.6667, 0.6667, 0.2613], ["H", 0.6667, 0.1667, 0.2613], ["H", 0.8333, 0.5, 0.2613], ["H", 0.0, 0.8333, 0.2613], ["H", 1.0, 0.3333, 0.2613], ["O", 0.8416, 0.7707, 0.9115], ["Y", 0.2161, 0.081, 0.742], ["Y", 0.8051, 0.4889, 0.7764], ["Y", 0.8391, 0.9517, 0.7459], ["Y", 0.3694, 0.0293, 0.6772], ["O", 0.5043, 0.9966, 0.647], ["O", 0.6821, 0.4595, 0.885], ["O", 0.2111, 0.6549, 0.9099], ["Y", 0.8539, 0.4464, 0.8625], ["O", 0.8805, 0.8121, 0.8397], ["O", 0.1327, 0.3126, 0.6501], ["Al", 0.0522, 0.799, 0.7194], ["O", 0.3136, 0.9103, 0.8748], ["O", 0.9508, 0.3333, 0.6981], ["Y", 0.9938, 0.3247, 0.9351], ["Al", 0.6418, 0.5102, 0.657], ["Al", 0.0973, 0.0162, 0.809], ["O", 0.7087, 0.8874, 0.7055], ["O", 0.5461, 0.9399, 0.8177], ["Y", 0.019, 0.2333, 0.8611], ["O", 0.6637, 0.2361, 0.8519], ["O", 0.5292, 0.5402, 0.9556], ["O", 0.02, 0.6792, 0.8708], ["O", 0.6158, 0.6903, 0.831], ["O", 0.9503, 0.9299, 0.7869], ["Al", 0.1932, 0.7274, 0.878], ["O", 0.9932, 0.4796, 0.6488], ["O", 0.6473, 0.8413, 0.9642], ["O", 0.9038, 0.8118, 0.7255], ["O", 0.9386, 0.3375, 0.8316], ["O", 0.962, 0.4343, 0.771], ["Y", 0.6093, 0.1481, 0.7463], ["O", 0.3265, 0.6427, 0.6492], ["Al", 0.5478, 0.5651, 0.7988], ["O", 0.3232, 0.1944, 0.8899], ["O", 0.6456, 0.5642, 0.6928], ["O", 0.8062, 0.6524, 0.6466], ["O", 0.2433, 0.6233, 0.7559], ["Y", 0.6782, 0.1131, 0.8868], ["O", 0.4719, 0.4787, 0.7655], ["Al", 0.9925, 0.8381, 0.9384], ["O", 0.4254, 0.6442, 0.794], ["Y", 0.6712, 0.0184, 0.6744], ["Al", 0.1753, 0.6726, 0.9465], ["Al", 0.514, 0.1689, 0.9468], ["O", 0.2434, 0.158, 0.7888], ["O", 0.644, 0.2811, 0.792], ["O", 0.493, 0.1177, 0.9102], ["O", 0.9969, 0.6382, 0.7023], ["Y", 0.1863, 0.1652, 0.9319], ["O", 0.8248, 0.1508, 0.9597], ["O", 0.2507, 0.6885, 0.8439], ["Y", 0.745, 0.8198, 0.8755], ["Y", 0.3465, 0.9236, 0.8279], ["O", 0.3402, 0.216, 0.7056], ["O", 0.1977, 0.844, 0.6476], ["O", 0.6928, 0.8523, 0.7825], ["Al", 0.3049, 0.7909, 0.7411], ["O", 0.4905, 0.5053, 0.6459], ["O", 0.6545, 0.8208, 0.6507], ["O", 0.6416, 0.9328, 0.9136], ["O", 0.104, 0.1507, 0.8301], ["Al", 0.3397, 0.5313, 0.7582], ["Y", 0.1714, 0.6751, 0.6716], ["Al", 0.3083, 0.0312, 0.8985], ["Y", 0.8197, 0.4348, 0.6916], ["O", 0.5381, 0.031, 0.9618], ["O", 0.8656, 0.6805, 0.9601], ["O", 0.8357, 0.1803, 0.6475], ["O", 0.0158, 0.9875, 0.9592], ["O", 0.4402, 0.1939, 0.7565], ["O", 0.5216, 0.658, 0.8886], ["Y", 0.4059, 0.6176, 0.8482], ["Y", 0.8331, 0.8133, 0.6794], ["O", 0.7269, 0.6267, 0.7901], ["O", 0.6564, 0.3349, 0.9571], ["O", 0.803, 0.1408, 0.761], ["O", 0.1822, 0.8512, 0.7471], ["O", 0.0494, 0.1344, 0.7279], ["Y", 0.0108, 0.3074, 0.7433], ["Y", 0.1575, 0.1522, 0.6764], ["O", 0.9776, 0.9882, 0.6511], ["O", 0.3716, 0.5198, 0.7192], ["O", 0.3619, 0.1654, 0.9596], ["O", 0.0763, 0.2356, 0.9048], ["Al", 0.9874, 0.3242, 0.661], ["O", 0.3281, 0.6883, 0.9623], ["Y", 0.4748, 0.6479, 0.6804], ["O", 0.1483, 0.9531, 0.6981], ["Al", 0.7889, 0.7965, 0.8058], ["O", 0.1925, 0.379, 0.7782], ["O", 0.1433, 0.9504, 0.915], ["O", 0.939, 0.5834, 0.8182], ["Al", 0.2377, 0.3029, 0.8094], ["O", 0.4134, 0.1363, 0.8261], ["Al", 0.4487, 0.2364, 0.7942], ["Y", 0.1106, 0.5133, 0.8055], ["O", 0.1353, 0.8856, 0.8206], ["O", 0.1626, 0.3177, 0.96], ["O", 0.0327, 0.5132, 0.9595], ["Al", 0.6734, 0.996, 0.9492], ["O", 0.5835, 0.1194, 0.701], ["O", 0.2247, 0.4197, 0.836], ["O", 0.7967, 0.0482, 0.8579], ["O", 0.668, 0.3678, 0.6512], ["Al", 0.9916, 0.7413, 0.8372], ["Y", 0.7409, 0.1615, 0.8142], ["Y", 0.5055, 0.4022, 0.7254], ["O", 0.8736, 0.3093, 0.8948], ["Al", 0.5294, 0.8324, 0.7878], ["O", 0.1416, 0.8035, 0.959], ["Y", 0.704, 0.5447, 0.9298], ["Y", 0.4982, 0.2977, 0.8612], ["O", 0.7096, 0.3898, 0.7326], ["Y", 0.4874, 0.6957, 0.9331], ["O", 0.3364, 0.8055, 0.703], ["O", 0.443, 0.3857, 0.8168], ["O", 0.4632, 0.9019, 0.7612], ["O", 0.313, 0.1507, 0.6478]]}, "definitions": "The barrier for holes is the channel's valence edge less the insulator's, and that for electrons is the insulator's conduction edge less the channel's. By our own rule, the glass's valence edge passes over one filled level for every 20 anions, which in oxides usually puts it 0.2 to 0.7 eV under the highest, and with nitrogen can put it further. Its conduction edge passes over up to as many empty levels that are spread over fewer than ten atoms.", "run_times": ["r²SCAN and HSE06 on the channel's crystal (4 atoms): 11 s on 16 vCPUs (Intel Xeon).", "melt, quench and vibrations of the glass with PET-MAD, 6 runs (105 atoms): 1,989 to 2,184 s each on 4 vCPUs (AMD EPYC).", "r²SCAN relaxation of the glass in the DFT code, 6 runs (105 atoms): 94 to 702 s each on 16 vCPUs (AMD EPYC, Intel Xeon).", "levels of the glass in the DFT code, once with HSE06 and twice with dielectric-dependent PBE0, 6 runs (105 atoms): 182 to 399 s each on 16 vCPUs (AMD EPYC, Intel Xeon).", "melt and quench of the insulator on the channel with PET-MAD, 10 runs (287 atoms): 1,051 to 1,559 s each on 16 vCPUs (AMD EPYC).", "r²SCAN relaxation of the stack in the DFT code, 10 runs (377 atoms): 304 to 1,069 s each on 16 vCPUs (AMD EPYC, Intel Xeon)."]}